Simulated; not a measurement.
{"formula": "SrCu2GeSe4", "space_group": "Ama2", "property": "electronic permittivity and Born charges", "method": {"name": "HSE06 perturbation theory, with the ions held, on the structure from r²SCAN", "program": "dft", "known_error": "In our tests of HSE06 on 19 crystals without moments, the electronic permittivity was typically 2% from the measured one, and at worst 35% too low."}, "notes": ["Those differ slightly, which adds to the error of any difference between the runs, and can by itself fail a check.", "The structure's stability wasn't tested in HSE06.", "The remaining notes are on the crystal's structure and ground state.", "r²SCAN puts Cu's and Ag's filled d levels too high, so such a compound's gap is typically 0.6 to 1.1 eV too narrow, and can close."], "caution": "Some of these results are doubtful; see the notes after them.", "structure": {"cell": {"a": 10.763, "b": 10.816, "c": 6.57}, "sites": [["Sr", "4a", 0, 0, 0], ["Cu", "8c", 0.1301, 0.2189, 0.4054], ["Ge", "4b", 0.25, 0.3536, 0.903], ["Se", "4b", 0.25, 0.0522, 0.2451], ["Se", "4b", 0.25, 0.3934, 0.2587], ["Se", "8c", 0.0765, 0.2471, 0.7589]], "relaxed_in": "r²SCAN", "starting_structure": "a calculated one from the Materials Project"}, "values": {"electronic_permittivity": null, "refractive_index": null, "principal_refractive_indices": null, "birefringence": null, "reflectance_below_the_gap": null, "electronic_polarisability_Å3_per_formula_unit": null, "electronic_permittivity_tensor": null, "born_charges_e": null}, "ground_state": {"method": "r²SCAN", "program": "dft", "energy_above_hull_meV_per_atom": 12, "magnetic_order": "none"}, "notes_on_the_results": {"notes": ["The numbers that follow are only as calculated, and are too unsure to count as results. The response to a field didn't converge with the k-points of our usual mesh, and no finer one was run.", "Electronic permittivity ε∞, with the ions held: 6.94 along a, 6.27 along b and 7.21 along c, with a mean of 6.80. Well below the gap and above the vibrations, the mean gives a refractive index of 2.608, and the birefringence is 0.181.", "Born charges in e, as means over directions: Sr +2.72 (principal values +2.34, +2.56 and +3.26), Cu +0.87 (principal values +0.61, +0.86 and +1.14), Ge +2.61 (principal values +2.37, +2.42 and +3.05), Se1 −1.72 (principal values −1.96, −1.61 and −1.60), Se2 −1.82 (principal values −2.09, −1.96 and −1.42), Se3 −1.76 (principal values −2.26, −1.68 and −1.33).", "Where the gap without exact exchange is narrow or closed, as it is here, HSE06's electronic permittivity can be far off."]}, "run_times": {"this_property": ["HSE06 single point (16 atoms, 24 k-points): 37 s on 16 vCPUs (AMD EPYC).", "HSE06 DFPT permittivity and Born charges with their ground state (16 atoms, 24 k-points): 24 min on 32 vCPUs (AMD EPYC).", "r²SCAN DFPT permittivity and Born charges with their ground state (16 atoms, 24 k-points): 3.5 min on 16 vCPUs (AMD EPYC).", "r²SCAN DFPT permittivity and Born charges with their ground state (16 atoms, 75 k-points, 320-point k-mesh for the density and further k-points of its own for the field's response): 3.0 min on 16 vCPUs (AMD EPYC).", "Together these used 15 vCPU-hours."]}}